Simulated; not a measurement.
{"formula": "BaCu2Sn2", "space_group": "C2/m", "property": "orbital make-up of the electronic states", "method": {"name": "r²SCAN, with Löwdin's projections of the states", "program": "our DFT code", "known_error": "In our tests on 61 crystals, our DFT code and VASP agreed within 0.05 eV on a centre and 1 point on a share nine times in ten, but another choice of orbitals often changes a share by 10 to 60% of itself, and typically moves a centre by 0.1 eV, or by 0.3 for an early metal's d and 0.7 for a metal's p."}, "notes": ["Our DFT code projects the states on free atoms' orbitals, made orthogonal by Löwdin's method, and our own script averages over energy, so counts and shares are approximate.", "A shell's centre is the mean energy of the middle 80% of its filled states, over all its element's atoms, and its marks are the means around their 10% and 90% points. Its count includes its share of the bonds, so a formally empty shell has one too.", "Energies are from the Fermi level, and states are counted down to −12 eV, or −17 for Ba 5p, Sn 5s and Sn 5p. A shell may have gaps between its marks, so its centre is a mean and needn't be a level. Weight in a distant band can pull a mark far out, and the centre too.", "Densities of states are of both spins, and are converged to about 5%, except beside narrow peaks and in dips. Those at the Fermi level are averaged over about 0.1 eV, so beside a steep edge they take in its tail.", "The rest of the states lies in shells that aren't named, such as most elements' outer s, or in no orbital, as between the atoms. Most metals' empty p shells aren't projected on, so their neighbours' counts and shares take in part of that weight.", "The empty d shell of Ba is projected on for the shares, and not for the counts.", "The d shell of Ba is wide enough to take in part of the neighbours' states, so its weight at the Fermi level can be too high.", "These states are calculated without spin–orbit coupling, which would split Ba 5p and Sn 5p."], "caution": "The crystal's structure or ground state is in some doubt; see the notes after the results.", "structure": {"cell": {"a": 11.981, "b": 4.359, "c": 4.893, "beta": 106.76}, "sites": [["Ba", "2a", 0, 0, 0], ["Cu", "4i", 0.2586, 0, 0.867], ["Sn", "4i", 0.34, 0, 0.4226]], "relaxed_in": "r²SCAN", "starting_structure": "a calculated one, made by putting other elements into a structure from the Materials Project or the Crystallography Open Database and relaxing it with the learned potential PET-OMat"}, "values": {"filled_shells": {"Ba 5p": {"electrons_per_atom": 6.0, "centre_eV": -13.81, "lower_mark_eV": -14.0, "upper_mark_eV": -13.4}, "Cu 3d": {"electrons_per_atom": 9.8, "centre_eV": -3.15, "lower_mark_eV": -3.9, "upper_mark_eV": -2.3}, "Sn 5s": {"electrons_per_atom": 1.6, "centre_eV": -7.19, "lower_mark_eV": -9.2, "upper_mark_eV": -2.4}, "Sn 5p": {"electrons_per_atom": 3.3, "centre_eV": -2.45, "lower_mark_eV": -5.8, "upper_mark_eV": -0.4}}, "states_at_the_fermi_level_per_eV_per_atom": 0.41, "mean_states_per_eV_per_atom_in_ranges_from_the_fermi_level": {"−1.5 to 0 eV": 0.5, "−0.3 to 0 eV": 0.44, "0 to 0.3 eV": 0.37, "0 to 1.5 eV": 0.3}, "shares_at_the_fermi_level_percent": {"Sn 5p": 51, "Ba 5d": 24, "Cu 3d": 10, "Sn 5s": 4, "the rest": 10}, "states_at_the_fermi_level_per_eV_per_atom_of_its_element": {"Ba 5d": 0.5, "Cu 3d": 0.1, "Sn 5s": 0.046, "Sn 5p": 0.53}}, "ground_state": {"method": "r²SCAN", "program": "our DFT code", "energy_above_hull_meV_per_atom": 34, "magnetic_order": "none"}, "notes_on_the_results": {"notes": ["Within 1.5 eV of the Fermi level the density of states, per eV and atom and averaged over about 0.1 eV, is highest (0.60) at the lower end of that range. Within 1.5 eV of the Fermi level it is lowest (0.26) at +1.00 eV.", "The remaining notes are on the crystal's structure and ground state.", "Learned potentials relaxed some other structures of this formula and put them higher, and DFT didn't calculate them, so one may still be lower."]}, "run_times": {"this_property": ["Our DFT code, r²SCAN single point with density of states, 2 runs (5 atoms, 648 k-points, 3,584-point k-mesh for the density of states): 20 to 30 s each on 16 vCPUs (AMD EPYC).", "Of these, the runs added for the analysis of the shells (methods run: r²SCAN) used 8.0 vCPU-minutes.", "Of these, the runs added for the analysis of the Fermi level (methods run: r²SCAN) used 5.3 vCPU-minutes.", "A calculation may also rest on runs that weren't added for it."]}}